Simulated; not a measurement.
{"formula": "Hf4ZnP", "space_group": "I422", "property": "orbital make-up of the electronic states", "method": {"name": "r²SCAN, with Löwdin's projections of the states", "program": "our DFT code", "known_error": "In our tests on 61 crystals, our DFT code and VASP agreed within 0.05 eV on a centre and 1 point on a share nine times in ten, but another choice of orbitals often changes a share by 10 to 60% of itself, and typically moves a centre by 0.1 eV, or by 0.3 for an early metal's d and 0.7 for a metal's p."}, "notes": ["Our DFT code projects the states on free atoms' orbitals, made orthogonal by Löwdin's method, and our own script averages over energy, so counts and shares are approximate.", "A shell's centre is the mean energy of the middle 80% of its filled states, over all its element's atoms, and its marks are the means around their 10% and 90% points. Its count includes its share of the bonds, so a formally empty shell has one too.", "In our tests against measurement (in arXiv:1505.05245 and arXiv:2007.11150), r²SCAN put the d states of Zn and Cd 1.6 to 3.2 eV too high.", "Energies are from the Fermi level, and states are counted down to −17 eV. A shell may have gaps between its marks, so its centre is a mean and needn't be a level. Weight in a distant band can pull a mark far out, and the centre too.", "Densities of states are of both spins, and are converged to about 5%, except beside narrow peaks and in dips. Those at the Fermi level are averaged over about 0.1 eV, so beside a steep edge they take in its tail.", "The rest of the states lies in shells that aren't named, such as most elements' outer s, or in no orbital, as between the atoms. Most metals' empty p shells aren't projected on, so their neighbours' counts and shares take in part of that weight.", "These states are calculated without spin–orbit coupling, which would split Hf 5d."], "structure": {"cell": {"a": 6.495, "c": 5.252}, "sites": [["Hf", "8j", 0.156, 0.656, 0.25], ["Zn", "2a", 0, 0, 0], ["P", "2b", 0, 0, 0.5]], "relaxed_in": "r²SCAN", "starting_structure": "a calculated one, made by putting other elements into a structure from the Materials Project or the Crystallography Open Database and relaxing it with the learned potential PET-OMat"}, "values": {"filled_shells": {"Hf 5d": {"electrons_per_atom": 3.2, "centre_eV": -1.61, "lower_mark_eV": -5.2, "upper_mark_eV": -0.3}, "Zn 3d": {"electrons_per_atom": 9.9, "centre_eV": -7.36, "lower_mark_eV": -7.5, "upper_mark_eV": -7.1}, "P 3p": {"electrons_per_atom": 3.8, "centre_eV": -4.21, "lower_mark_eV": -6.6, "upper_mark_eV": -1.7}}, "states_at_the_fermi_level_per_eV_per_atom": 0.78, "mean_states_per_eV_per_atom_in_ranges_from_the_fermi_level": {"−1.5 to 0 eV": 1.01, "−0.3 to 0 eV": 0.86, "0 to 0.3 eV": 0.56, "0 to 1.5 eV": 0.44}, "shares_at_the_fermi_level_percent": {"Hf 5d": 82, "P 3p": 2, "Zn 3d": 1, "the rest": 15}, "states_at_the_fermi_level_per_eV_per_atom_of_its_element": {"Hf 5d": 0.97, "Zn 3d": 0.024, "P 3p": 0.071}}, "ground_state": {"method": "r²SCAN", "program": "our DFT code", "energy_above_hull_meV_per_atom": 0, "magnetic_order": "none"}, "notes_on_the_results": {"notes": ["Within 1.5 eV of the Fermi level the density of states, per eV and atom and averaged over about 0.1 eV, is highest (1.46) at −0.95 eV. It stays above half of that from −1.43 to +0.08 eV. Within 1.5 eV of the Fermi level it is lowest (0.25) at +0.55 eV."]}, "run_times": {"this_property": ["Our DFT code, r²SCAN single point with density of states (6 atoms, 9×9×9 k-mesh, 16×16×16 k-mesh for the density of states): 28 s on 16 vCPUs (AMD EPYC)."]}}